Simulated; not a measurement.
{"formula": "GaAl2C", "space_group": "P6_3/mmc", "property": "band gap", "method": {"name": "HSE06, without phonons or spin–orbit coupling", "program": "dft", "known_error": "In our tests HSE06 closed several narrow gaps, of up to 0.3 eV, and an optical one of 0.75 eV. A zero can also be false where the real crystal has a lower symmetry."}, "values": {"band_gap_eV": 0.0}, "structure": {"cell": {"a": 3.053, "c": 13.224}, "sites": [["Ga", "2c", "1/3", "2/3", 0.25], ["Al", "4f", "1/3", "2/3", 0.5784], ["C", "2a", 0, 0, 0]], "relaxed_in": "r²SCAN", "starting_structure": "a calculated one from the Alexandria database"}, "ground_state": {"method": "r²SCAN", "program": "dft", "energy_above_hull_meV_per_atom": 80, "band_gap_eV": 0.0, "magnetic_order": "none"}, "run_times": {"this_property": ["HSE06 single point with band energies (8 atoms, 162 k-points, bands at 7 k-points): 51 s on 16 vCPUs (AMD EPYC)."]}}